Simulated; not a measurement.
{"material": "MoP on β-Ga₂O₃(001)", "family": "contacts to zinc oxide and gallium oxide", "design": {"semiconductor": "beta-Ga2O3", "face": "(001)", "contact": "MoP"}, "name": "MoP on β-Ga₂O₃(001)", "semiconductor": "beta-Ga2O3", "semiconductor_face": "(001)", "contact": "MoP", "contact_structure": "relaxed from COD 1539074", "contact_space_group": "P-6m2", "spin": "none, so any magnetic order is left out", "terminating_element": null, "segregated_element": null, "method": "Periodic cells of alternating semiconductor and contact, each with two interfaces and its own orientation of the contact, which takes the strain. The learned potential PET-MAD chose each cell's endings and arrangement. The DFT code then relaxed all but the semiconductor's middle in r²SCAN (PAW, 480 eV). A barrier joins r²SCAN's Fermi level to the bulk's HSE06 band edges through the electrostatic potential in that middle. It and the interface energy are means of the cell's two interfaces. The interface energy is against the bulk semiconductor and the strained contact, whose strain energy is the learned potential's, at the chemical potentials given, which are in the middle of any range that is left free, and against the pure element for any added atoms. That with no reservoir has each cell at the potentials that favour it least, of those that the two crystals allow. A relaxation has settled once its forces are under 0.12 eV/Å and the next step promises under 0.03 eV, or once they are under 0.35 eV/Å and two steps have gained under 0.03 eV.", "check_against_measurements": {"summary": "This method failed its comparison with measurements on such contacts. Against published electron barriers of 28 contacts on ZnO and β-Ga₂O₃, it was 0.57 eV off (root mean square), and 0.28 eV too low on average. The difference between two contacts was 0.75 eV off, which is worse than the 0.25 eV of predicting none, as it makes barriers vary with the metal far more than measured ones do. Compounds and interface energies are unchecked. That comparison came before the search was made to favour stoichiometric faces, and a rerun of most of its cases was still worse than predicting none. The calculated gaps of ZnO and β-Ga₂O₃ are only 2.50 and 4.19 eV, against a measured 3.35 (as quoted in Allen's thesis, University of Canterbury, 2008) and 4.88 (as quoted by Mock et al., Physical Review B 96, 245205, 2017), so hole barriers are probably too low. So these values are this method's, and aren't known to be a real contact's.", "properties": {}}, "notes": ["every interface is clean and at 0 K; the search lets the outer 3 to 4 Å of each crystal mix, which for a reactive metal can take up most or all of the contact, as that may be only 11 Å thick", "the search is short and can miss the lowest arrangement, and the barriers have no image lowering or band bending", "the k-mesh is shifted to leave out the zone's centre, so states at a band's very edge aren't sampled; a negative barrier means that the Fermi level lies in the band, and its size is rough", "in choosing the cells, any more or less O than a stoichiometric face has was priced at whichever end of the semiconductor's range of chemical potentials favours it least"], "caution": "Some of these results are doubtful; see the notes after them.", "electron_barrier_eV": 0.27, "hole_barrier_eV": 3.91, "hse06_band_gap_eV": 4.19, "interface_energy_J_per_m2": 1.8, "interface_energy_with_no_reservoir_J_per_m2": 2.25, "values_are": "means over the cells", "cells_without_a_result": 0, "barrier_standard_error_eV": 0.28, "barrier_standard_error_is": "from these cells' scatter", "chemical_potentials_against_the_elements_eV": {"Ga": -2.61, "O": -1.74, "Mo": -0.71, "P": -0.71}, "cells": [{"contact_face": "(0001)", "contact_strains_percent": [5.4, -2.5], "area_angstrom2": 74.5, "formula": "Ga64Mo32O96P40", "electron_barrier_eV": -0.02, "hole_barrier_eV": 4.21, "interface_energy_J_per_m2": 1.62, "k_mesh": [4, 2, 1], "largest_force_eV_per_angstrom": 0.059, "relaxation_settled": true, "thickest_mixed_layer_angstrom": 0.0, "contact_atoms": 72, "contact_atoms_over_3.6_angstrom_from_the_semiconductors": 48, "structure_from_the_learned_potential": {"lattice_angstrom": [[-1.519, 6.128, 0.0], [-12.153, 0.0, 0.0], [-4.067, -1.999, 37.28]], "species": ["P", "P", "P", "P", "P", "P", "P", "P", "Mo", "Mo", "Mo", "Mo", "Mo", "Mo", "Mo", "Mo", "P", "P", "P", "P", "P", "P", "P", "P", "O", "O", "O", "O", "Ga", "Ga", "Ga", "Ga", "O", "O", "O", "O", "Ga", "Ga", "Ga", "Ga", "O", "O", "O", "O", "O", "O", "O", "O", "Ga", "Ga", "Ga", "Ga", "O", "O", "O", "O", "Ga", "Ga", "Ga", "Ga", "O", "O", "O", "O", "O", "O", "O", "O", "Ga", "Ga", "Ga", "Ga", "O", "O", "O", "O", "Ga", "Ga", "Ga", "Ga", "O", "O", "O", "O", "O", "O", "O", "O", "Ga", "Ga", "Ga", "Ga", "O", "O", "O", "O", "Ga", "Ga", "Ga", "Ga", "O", "O", "O", "O", "O", "O", "O", "O", "Ga", "Ga", "Ga", "Ga", "O", "O", "O", "O", "Ga", "Ga", "Ga", "Ga", "O", "O", "O", "O", "O", "O", "O", "O", "Ga", "Ga", "Ga", "Ga", "O", "O", "O", "O", "Ga", "Ga", "Ga", "Ga", "O", "O", "O", "O", "O", "O", "O", "O", "Ga", "Ga", "Ga", "Ga", "O", "O", "O", "O", "Ga", "Ga", "Ga", "Ga", "O", "O", "O", "O", "O", "O", "O", "O", "Ga", "Ga", "Ga", "Ga", "O", "O", "O", "O", "Ga", "Ga", "Ga", "Ga", "O", "O", "O", "O", "P", "P", "P", "P", "P", "P", "P", "P", "Mo", "Mo", "Mo", "Mo", "Mo", "Mo", "Mo", "Mo", "P", "P", "P", "P", "P", "P", "P", "P", "Mo", "Mo", "Mo", "Mo", "Mo", "Mo", "Mo", "Mo", "P", "P", "P", "P", "P", "P", "P", "P", "Mo", "Mo", "Mo", "Mo", "Mo", "Mo", "Mo", "Mo"], "cartesian_positions_angstrom": [[-1.859, 3.057, -15.512], [-5.079, 3.768, -15.496], [-11.558, 5.404, -15.508], [-8.305, 4.52, -15.507], [-10.777, 2.315, -15.513], [-1.122, 0.022, -15.496], [-7.539, 1.453, -15.486], [-4.341, 0.724, -15.468], [-12.137, 3.657, -13.954], [-3.19, 4.361, -13.931], [-6.436, 5.007, -13.91], [-8.875, 2.716, -13.908], [-9.669, 5.761, -13.905], [-11.446, 0.596, -13.901], [-2.501, 1.278, -13.862], [-5.702, 1.935, -13.836], [-1.78, 3.159, -12.443], [-10.765, 2.465, -12.424], [-4.985, 3.783, -12.421], [-11.609, 5.502, -12.446], [-1.158, 0.032, -12.404], [-4.36, 0.614, -12.393], [-8.231, 4.41, -12.362], [-7.519, 1.241, -12.343], [-11.814, 5.738, -10.847], [-7.509, 0.556, -10.804], [-4.503, 0.357, -10.774], [-1.366, 0.042, -10.767], [-7.713, 3.482, -10.215], [-4.621, 3.427, -10.175], [-10.671, 3.234, -10.174], [-1.554, 3.3, -10.164], [-6.164, 2.508, -9.78], [-3.117, 2.386, -9.772], [-9.118, 2.327, -9.754], [-12.208, 2.274, -9.735], [-9.052, 0.424, -9.51], [-6.088, 0.621, -9.433], [-3.063, 0.519, -9.423], [-12.181, 0.413, -9.384], [-10.544, 4.645, -8.892], [-7.596, 4.819, -8.9], [-4.561, 4.772, -8.879], [-1.499, 4.666, -8.877], [-10.614, 0.577, -8.199], [-1.536, 0.613, -8.12], [-4.576, 0.669, -8.123], [-7.604, 0.628, -8.121], [-9.112, 4.842, -7.421], [-6.104, 4.868, -7.421], [-12.13, 4.808, -7.416], [-3.052, 4.839, -7.384], [-6.083, 2.965, -7.122], [-12.131, 2.913, -7.124], [-3.031, 2.946, -7.118], [-9.112, 2.94, -7.108], [-10.609, 1.922, -6.807], [-7.595, 1.966, -6.784], [-1.512, 1.967, -6.774], [-4.565, 1.993, -6.77], [-1.508, 5.202, -6.296], [-10.639, 5.213, -6.29], [-7.604, 5.216, -6.282], [-4.572, 5.213, -6.285], [-10.634, 1.457, -5.053], [-7.592, 1.469, -5.042], [-4.556, 1.473, -5.041], [-1.52, 1.461, -5.041], [-1.519, 4.751, -4.484], [-10.634, 4.751, -4.484], [-7.596, 4.751, -4.484], [-4.557, 4.751, -4.484], [-12.153, 3.757, -4.196], [-9.115, 3.757, -4.196], [-6.076, 3.757, -4.196], [-3.038, 3.757, -4.196], [-12.153, 1.848, -3.866], [-9.115, 1.848, -3.866], [-6.076, 1.848, -3.866], [-3.038, 1.848, -3.866], [-1.519, 6.085, -3.178], [-10.634, 6.085, -3.178], [-7.596, 6.085, -3.178], [-4.557, 6.085, -3.178], [-10.634, 2.013, -2.462], [-7.596, 2.013, -2.462], [-4.557, 2.013, -2.462], [-1.519, 2.013, -2.462], [-10.634, 0.123, -1.775], [-7.596, 0.123, -1.775], [-4.557, 0.123, -1.775], [-1.519, 0.123, -1.775], [-12.153, 4.341, -1.445], [-9.115, 4.341, -1.445], [-6.076, 4.341, -1.445], [-3.038, 4.341, -1.445], [-10.634, 3.348, -1.156], [-7.596, 3.348, -1.156], [-4.557, 3.348, -1.156], [-1.519, 3.348, -1.156], [-12.153, 0.476, -0.616], [-9.115, 0.476, -0.616], [-6.076, 0.476, -0.616], [-3.038, 0.476, -0.616], [-10.634, 2.88, 0.616], [-7.596, 2.88, 0.616], [-4.557, 2.88, 0.616], [-1.519, 2.88, 0.616], [-12.153, 0.008, 1.156], [-9.115, 0.008, 1.156], [-6.076, 0.008, 1.156], [-3.038, 0.008, 1.156], [-12.153, 5.143, 1.445], [-9.115, 5.143, 1.445], [-6.076, 5.143, 1.445], [-3.038, 5.143, 1.445], [-12.153, 3.233, 1.775], [-9.115, 3.233, 1.775], [-6.076, 3.233, 1.775], [-3.038, 3.233, 1.775], [-12.153, 1.343, 2.462], [-9.115, 1.343, 2.462], [-6.076, 1.343, 2.462], [-3.038, 1.343, 2.462], [-10.634, 3.399, 3.178], [-7.596, 3.399, 3.178], [-4.557, 3.399, 3.178], [-1.519, 3.399, 3.178], [-10.634, 1.509, 3.866], [-7.596, 1.509, 3.866], [-4.557, 1.509, 3.866], [-1.519, 1.509, 3.866], [-12.153, 5.727, 4.196], [-9.115, 5.727, 4.196], [-6.076, 5.727, 4.196], [-3.038, 5.727, 4.196], [-10.634, 4.734, 4.484], [-7.596, 4.734, 4.484], [-4.557, 4.734, 4.484], [-1.519, 4.734, 4.484], [-12.152, 1.882, 5.044], [-9.118, 1.882, 5.046], [-6.079, 1.899, 5.048], [-3.037, 1.897, 5.042], [-10.625, 4.276, 6.284], [-7.597, 4.278, 6.293], [-4.567, 4.269, 6.287], [-1.507, 4.272, 6.285], [-12.146, 1.364, 6.775], [-9.113, 1.383, 6.788], [-3.045, 1.408, 6.783], [-6.09, 1.425, 6.798], [-4.571, 0.43, 7.098], [-1.53, 0.408, 7.106], [-7.591, 0.414, 7.123], [-10.628, 0.394, 7.143], [-3.033, 4.64, 7.384], [-6.092, 4.667, 7.403], [-12.131, 4.614, 7.416], [-9.118, 4.641, 7.426], [-9.105, 2.73, 8.118], [-12.127, 2.696, 8.123], [-3.034, 2.757, 8.131], [-6.1, 2.774, 8.163], [-4.567, 4.826, 8.866], [-1.508, 4.722, 8.876], [-10.635, 4.67, 8.903], [-7.657, 4.821, 8.923], [-1.502, 2.851, 9.416], [-4.582, 2.97, 9.442], [-10.612, 2.757, 9.449], [-7.637, 2.898, 9.478], [-4.51, 1.088, 9.672], [-1.435, 0.985, 9.729], [-7.61, 0.996, 9.766], [-10.544, 0.882, 9.826], [-3.008, 0.095, 10.114], [-6.033, 0.137, 10.144], [-13.618, 6.074, 10.159], [-10.54, 5.989, 10.237], [-6.243, 3.525, 10.767], [-12.208, 2.99, 10.779], [-3.181, 3.262, 10.784], [-9.126, 2.865, 10.795], [-9.118, 2.119, 12.314], [-9.972, 5.016, 12.34], [-6.532, 3.925, 12.351], [-13.198, 5.624, 12.374], [-2.724, 0.166, 12.393], [-12.319, 2.68, 12.398], [-5.898, 0.922, 12.387], [-3.367, 3.26, 12.418], [-0.845, 0.804, 13.854], [-9.801, 0.137, 13.858], [-8.042, 5.317, 13.862], [-7.277, 2.289, 13.862], [-4.052, 1.493, 13.875], [-4.799, 4.528, 13.881], [-10.511, 3.182, 13.877], [-1.592, 3.841, 13.893], [-9.934, 4.94, 15.442], [-13.149, 5.662, 15.45], [-5.931, 0.997, 15.458], [-6.682, 4.074, 15.462], [-2.694, 0.246, 15.468], [-9.159, 1.85, 15.462], [-12.374, 2.58, 15.469], [-3.449, 3.305, 15.488], [-11.277, 6.171, 17.038], [-10.51, 3.11, 17.037], [-0.825, 0.786, 17.036], [-1.579, 3.853, 17.039], [-4.058, 1.533, 17.039], [-4.818, 4.603, 17.041], [-7.283, 2.309, 17.037], [-8.048, 5.373, 17.039], [-9.921, 4.876, 18.622], [-9.158, 1.812, 18.624], [-13.137, 5.63, 18.618], [-12.376, 2.567, 18.619], [-2.698, 0.279, 18.62], [-3.458, 3.342, 18.617], [-5.931, 1.04, 18.626], [-6.695, 4.106, 18.623], [-11.271, 6.13, 20.217], [-10.507, 3.073, 20.213], [-0.813, 0.766, 20.203], [-1.58, 3.835, 20.205], [-4.054, 1.577, 20.199], [-4.826, 4.64, 20.202], [-7.288, 2.328, 20.207], [-8.062, 5.387, 20.212]]}, "structure_relaxed_in_r2scan": {"lattice_angstrom": [[-1.519, 6.128, 0.0], [-12.153, 0.0, 0.0], [-4.042, -2.012, 37.168]], "species": ["P", "P", "P", "P", "P", "P", "P", "P", "Mo", "Mo", "Mo", "Mo", "Mo", "Mo", "Mo", "Mo", "P", "P", "P", "P", "P", "P", "P", "P", "O", "O", "O", "O", "Ga", "Ga", "Ga", "Ga", "O", "O", "O", "O", "Ga", "Ga", "Ga", "Ga", "O", "O", "O", "O", "O", "O", "O", "O", "Ga", "Ga", "Ga", "Ga", "O", "O", "O", "O", "Ga", "Ga", "Ga", "Ga", "O", "O", "O", "O", "O", "O", "O", "O", "Ga", "Ga", "Ga", "Ga", "O", "O", "O", "O", "Ga", "Ga", "Ga", "Ga", "O", "O", "O", "O", "O", "O", "O", "O", "Ga", "Ga", "Ga", "Ga", "O", "O", "O", "O", "Ga", "Ga", "Ga", "Ga", "O", "O", "O", "O", "O", "O", "O", "O", "Ga", "Ga", "Ga", "Ga", "O", "O", "O", "O", "Ga", "Ga", "Ga", "Ga", "O", "O", "O", "O", "O", "O", "O", "O", "Ga", "Ga", "Ga", "Ga", "O", "O", "O", "O", "Ga", "Ga", "Ga", "Ga", "O", "O", "O", "O", "O", "O", "O", "O", "Ga", "Ga", "Ga", "Ga", "O", "O", "O", "O", "Ga", "Ga", "Ga", "Ga", "O", "O", "O", "O", "O", "O", "O", "O", "Ga", "Ga", "Ga", "Ga", "O", "O", "O", "O", "Ga", "Ga", "Ga", "Ga", "O", "O", "O", "O", "P", "P", "P", "P", "P", "P", "P", "P", "Mo", "Mo", "Mo", "Mo", "Mo", "Mo", "Mo", "Mo", "P", "P", "P", "P", "P", "P", "P", "P", "Mo", "Mo", "Mo", "Mo", "Mo", "Mo", "Mo", "Mo", "P", "P", "P", "P", "P", "P", "P", "P", "Mo", "Mo", "Mo", "Mo", "Mo", "Mo", "Mo", "Mo"], "cartesian_positions_angstrom": [[-1.879, 3.073, -15.46], [-5.088, 3.765, -15.424], [-11.604, 5.44, -15.451], [-8.327, 4.498, -15.451], [-10.802, 2.344, -15.448], [-1.159, 0.046, -15.454], [-7.57, 1.415, -15.428], [-4.376, 0.716, -15.406], [-12.173, 3.702, -13.905], [-3.196, 4.397, -13.895], [-6.459, 4.992, -13.862], [-8.882, 2.69, -13.854], [-9.707, 5.725, -13.854], [-11.499, 0.641, -13.851], [-2.537, 1.31, -13.82], [-5.736, 1.921, -13.792], [-1.806, 3.193, -12.418], [-10.782, 2.512, -12.414], [-4.988, 3.779, -12.418], [-11.679, 5.543, -12.395], [-1.208, 0.058, -12.378], [-4.388, 0.601, -12.369], [-8.242, 4.387, -12.324], [-7.543, 1.224, -12.331], [-11.91, 5.862, -10.775], [-7.518, 0.564, -10.775], [-4.507, 0.353, -10.734], [-1.404, 0.056, -10.729], [-7.712, 3.471, -10.204], [-4.619, 3.422, -10.182], [-10.659, 3.222, -10.18], [-1.551, 3.273, -10.146], [-6.163, 2.513, -9.729], [-3.122, 2.385, -9.706], [-9.115, 2.336, -9.678], [-12.195, 2.265, -9.688], [-9.049, 0.44, -9.504], [-6.073, 0.624, -9.447], [-3.034, 0.514, -9.439], [-12.122, 0.392, -9.45], [-10.553, 4.653, -8.87], [-7.594, 4.81, -8.857], [-4.56, 4.763, -8.84], [-1.495, 4.657, -8.836], [-10.607, 0.572, -8.155], [-1.514, 0.604, -8.108], [-4.569, 0.665, -8.099], [-7.593, 0.626, -8.098], [-9.103, 4.846, -7.435], [-6.092, 4.876, -7.434], [-12.124, 4.812, -7.427], [-3.038, 4.846, -7.404], [-6.076, 2.976, -7.058], [-12.126, 2.924, -7.06], [-3.019, 2.956, -7.052], [-9.108, 2.95, -7.041], [-10.608, 1.92, -6.814], [-7.588, 1.967, -6.791], [-1.503, 1.95, -6.792], [-4.554, 1.992, -6.779], [-1.501, 5.207, -6.271], [-10.629, 5.212, -6.271], [-7.597, 5.217, -6.261], [-4.561, 5.216, -6.265], [-10.631, 1.475, -5.03], [-7.591, 1.485, -5.022], [-4.556, 1.49, -5.021], [-1.518, 1.48, -5.023], [-1.519, 4.751, -4.484], [-10.634, 4.751, -4.484], [-7.596, 4.751, -4.484], [-4.557, 4.751, -4.484], [-12.153, 3.757, -4.196], [-9.115, 3.757, -4.196], [-6.076, 3.757, -4.196], [-3.038, 3.757, -4.196], [-12.153, 1.848, -3.866], [-9.115, 1.848, -3.866], [-6.076, 1.848, -3.866], [-3.038, 1.848, -3.866], [-1.519, 6.085, -3.178], [-10.634, 6.085, -3.178], [-7.596, 6.085, -3.178], [-4.557, 6.085, -3.178], [-10.634, 2.013, -2.462], [-7.596, 2.013, -2.462], [-4.557, 2.013, -2.462], [-1.519, 2.013, -2.462], [-10.634, 0.123, -1.775], [-7.596, 0.123, -1.775], [-4.557, 0.123, -1.775], [-1.519, 0.123, -1.775], [-12.153, 4.341, -1.445], [-9.115, 4.341, -1.445], [-6.076, 4.341, -1.445], [-3.038, 4.341, -1.445], [-10.634, 3.348, -1.156], [-7.596, 3.348, -1.156], [-4.557, 3.348, -1.156], [-1.519, 3.348, -1.156], [-12.153, 0.476, -0.616], [-9.115, 0.476, -0.616], [-6.076, 0.476, -0.616], [-3.038, 0.476, -0.616], [-10.634, 2.88, 0.616], [-7.596, 2.88, 0.616], [-4.557, 2.88, 0.616], [-1.519, 2.88, 0.616], [-12.153, 0.008, 1.156], [-9.115, 0.008, 1.156], [-6.076, 0.008, 1.156], [-3.038, 0.008, 1.156], [-12.153, 5.143, 1.445], [-9.115, 5.143, 1.445], [-6.076, 5.143, 1.445], [-3.038, 5.143, 1.445], [-12.153, 3.233, 1.775], [-9.115, 3.233, 1.775], [-6.076, 3.233, 1.775], [-3.038, 3.233, 1.775], [-12.153, 1.343, 2.462], [-9.115, 1.343, 2.462], [-6.076, 1.343, 2.462], [-3.038, 1.343, 2.462], [-10.634, 3.399, 3.178], [-7.596, 3.399, 3.178], [-4.557, 3.399, 3.178], [-1.519, 3.399, 3.178], [-10.634, 1.509, 3.866], [-7.596, 1.509, 3.866], [-4.557, 1.509, 3.866], [-1.519, 1.509, 3.866], [-12.153, 5.727, 4.196], [-9.115, 5.727, 4.196], [-6.076, 5.727, 4.196], [-3.038, 5.727, 4.196], [-10.634, 4.734, 4.484], [-7.596, 4.734, 4.484], [-4.557, 4.734, 4.484], [-1.519, 4.734, 4.484], [-12.152, 1.865, 5.023], [-9.118, 1.868, 5.026], [-6.08, 1.882, 5.026], [-3.038, 1.878, 5.022], [-10.623, 4.272, 6.265], [-7.599, 4.279, 6.277], [-4.569, 4.268, 6.267], [-1.508, 4.266, 6.261], [-12.15, 1.368, 6.785], [-9.117, 1.389, 6.797], [-3.046, 1.41, 6.794], [-6.091, 1.428, 6.804], [-4.573, 0.421, 7.035], [-1.532, 0.398, 7.042], [-7.594, 0.407, 7.055], [-10.63, 0.383, 7.073], [-3.033, 4.634, 7.398], [-6.094, 4.666, 7.424], [-12.13, 4.605, 7.43], [-9.119, 4.64, 7.448], [-9.104, 2.732, 8.107], [-12.125, 2.697, 8.105], [-3.028, 2.758, 8.107], [-6.098, 2.775, 8.139], [-4.566, 4.825, 8.828], [-1.508, 4.725, 8.832], [-10.634, 4.675, 8.866], [-7.652, 4.824, 8.9], [-1.513, 2.853, 9.439], [-4.591, 2.971, 9.465], [-10.62, 2.754, 9.474], [-7.638, 2.885, 9.49], [-4.494, 1.09, 9.619], [-1.427, 0.981, 9.678], [-7.598, 0.986, 9.704], [-10.537, 0.869, 9.758], [-2.998, 0.096, 10.121], [-6.019, 0.153, 10.167], [-13.61, 6.075, 10.159], [-10.528, 5.997, 10.239], [-6.234, 3.511, 10.736], [-12.204, 3.005, 10.756], [-3.158, 3.271, 10.754], [-9.128, 2.827, 10.788], [-9.133, 2.123, 12.332], [-9.962, 5.029, 12.312], [-6.539, 3.899, 12.338], [-13.198, 5.63, 12.358], [-2.717, 0.147, 12.386], [-12.329, 2.685, 12.386], [-5.879, 0.896, 12.368], [-3.364, 3.243, 12.4], [-0.846, 0.804, 13.82], [-9.803, 0.165, 13.802], [-8.045, 5.283, 13.817], [-7.26, 2.256, 13.837], [-4.052, 1.468, 13.836], [-4.801, 4.503, 13.85], [-10.523, 3.224, 13.854], [-1.59, 3.851, 13.862], [-9.942, 4.961, 15.411], [-13.146, 5.669, 15.403], [-5.926, 0.961, 15.422], [-6.688, 4.047, 15.431], [-2.694, 0.232, 15.421], [-9.171, 1.864, 15.418], [-12.376, 2.575, 15.42], [-3.448, 3.286, 15.441], [-11.288, 6.177, 16.995], [-10.522, 3.111, 16.997], [-0.825, 0.78, 16.992], [-1.576, 3.847, 16.994], [-4.061, 1.521, 16.991], [-4.821, 4.592, 16.995], [-7.284, 2.289, 16.994], [-8.055, 5.358, 16.997], [-9.928, 4.872, 18.576], [-9.152, 1.81, 18.579], [-13.132, 5.613, 18.575], [-12.367, 2.554, 18.578], [-2.691, 0.278, 18.566], [-3.455, 3.342, 18.566], [-5.925, 1.031, 18.582], [-6.693, 4.098, 18.575], [-11.277, 6.119, 20.17], [-10.503, 3.062, 20.165], [-0.815, 0.739, 20.151], [-1.587, 3.81, 20.152], [-4.053, 1.582, 20.144], [-4.835, 4.652, 20.147], [-7.291, 2.328, 20.15], [-8.076, 5.384, 20.158]]}}, {"contact_face": "(0001)", "contact_strains_percent": [6.8, -3.8], "area_angstrom2": 55.9, "formula": "Ga48Mo24O72P30", "electron_barrier_eV": 0.02, "hole_barrier_eV": 4.17, "interface_energy_J_per_m2": 1.52, "k_mesh": [4, 4, 1], "largest_force_eV_per_angstrom": 0.11, "relaxation_settled": true, "thickest_mixed_layer_angstrom": 0.0, "contact_atoms": 54, "contact_atoms_over_3.6_angstrom_from_the_semiconductors": 36, "structure_from_the_learned_potential": {"lattice_angstrom": [[-1.519, 6.128, 0.0], [-9.115, 0.0, 0.0], [1.125, 1.616, 37.266]], "species": ["P", "P", "P", "P", "P", "P", "Mo", "Mo", "Mo", "Mo", "Mo", "Mo", "P", "P", "P", "P", "P", "P", "O", "O", "O", "Ga", "Ga", "Ga", "O", "O", "O", "Ga", "Ga", "Ga", "O", "O", "O", "O", "O", "O", "Ga", "Ga", "Ga", "O", "O", "O", "Ga", "Ga", "Ga", "O", "O", "O", "O", "O", "O", "Ga", "Ga", "Ga", "O", "O", "O", "Ga", "Ga", "Ga", "O", "O", "O", "O", "O", "O", "Ga", "Ga", "Ga", "O", "O", "O", "Ga", "Ga", "Ga", "O", "O", "O", "O", "O", "O", "Ga", "Ga", "Ga", "O", "O", "O", "Ga", "Ga", "Ga", "O", "O", "O", "O", "O", "O", "Ga", "Ga", "Ga", "O", "O", "O", "Ga", "Ga", "Ga", "O", "O", "O", "O", "O", "O", "Ga", "Ga", "Ga", "O", "O", "O", "Ga", "Ga", "Ga", "O", "O", "O", "O", "O", "O", "Ga", "Ga", "Ga", "O", "O", "O", "Ga", "Ga", "Ga", "O", "O", "O", "P", "P", "P", "P", "P", "P", "Mo", "Mo", "Mo", "Mo", "Mo", "Mo", "P", "P", "P", "P", "P", "P", "Mo", "Mo", "Mo", "Mo", "Mo", "Mo", "P", "P", "P", "P", "P", "P", "Mo", "Mo", "Mo", "Mo", "Mo", "Mo"], "cartesian_positions_angstrom": [[-7.272, 0.377, -15.501], [-8.031, 3.43, -15.479], [-1.44, 1.324, -15.454], [-2.188, 4.363, -15.444], [-5.523, 5.513, -15.454], [-4.753, 2.468, -15.451], [-0.005, -0.057, -13.889], [-7.456, 5.209, -13.884], [-3.411, 1.138, -13.867], [-6.68, 2.119, -13.871], [-4.142, 4.242, -13.864], [-0.743, 2.981, -13.844], [-7.333, 0.348, -12.4], [-4.782, 2.534, -12.388], [-1.473, 1.07, -12.395], [-7.97, 3.47, -12.366], [-2.121, 4.293, -12.365], [-5.675, 5.655, -12.35], [-1.494, 0.474, -10.831], [-7.491, 0.233, -10.77], [-5.942, 6.03, -10.757], [-1.599, 3.449, -10.222], [-4.603, 3.247, -10.157], [-7.636, 3.336, -10.11], [-9.207, 2.422, -9.778], [-3.037, 2.351, -9.775], [-6.141, 2.327, -9.674], [-3.007, 0.464, -9.482], [-9.135, 0.548, -9.446], [-6.07, 0.448, -9.417], [-4.5, 4.684, -8.936], [-1.523, 4.782, -8.904], [-7.601, 4.712, -8.852], [-4.54, 0.605, -8.152], [-7.615, 0.631, -8.128], [-1.532, 0.617, -8.126], [-3.039, 4.839, -7.428], [-9.129, 4.855, -7.399], [-6.075, 4.84, -7.395], [-9.112, 2.949, -7.125], [-3.035, 2.942, -7.127], [-6.065, 2.947, -7.095], [-4.547, 1.952, -6.79], [-1.518, 1.964, -6.789], [-7.592, 1.97, -6.778], [-1.53, 5.206, -6.285], [-7.598, 5.221, -6.283], [-4.556, 5.208, -6.294], [-7.597, 1.466, -5.041], [-4.555, 1.461, -5.047], [-1.518, 1.47, -5.046], [-1.519, 4.751, -4.484], [-7.596, 4.751, -4.484], [-4.557, 4.751, -4.484], [-9.115, 3.757, -4.196], [-6.076, 3.757, -4.196], [-3.038, 3.757, -4.196], [-9.115, 1.848, -3.866], [-6.076, 1.848, -3.866], [-3.038, 1.848, -3.866], [-1.519, 6.085, -3.178], [-7.596, 6.085, -3.178], [-4.557, 6.085, -3.178], [-7.596, 2.013, -2.462], [-4.557, 2.013, -2.462], [-1.519, 2.013, -2.462], [-7.596, 0.123, -1.775], [-4.557, 0.123, -1.775], [-1.519, 0.123, -1.775], [-9.115, 4.341, -1.445], [-6.076, 4.341, -1.445], [-3.038, 4.341, -1.445], [-7.596, 3.348, -1.156], [-4.557, 3.348, -1.156], [-1.519, 3.348, -1.156], [-9.115, 0.476, -0.616], [-6.076, 0.476, -0.616], [-3.038, 0.476, -0.616], [-7.596, 2.88, 0.616], [-4.557, 2.88, 0.616], [-1.519, 2.88, 0.616], [-9.115, 0.008, 1.156], [-6.076, 0.008, 1.156], [-3.038, 0.008, 1.156], [-9.115, 5.143, 1.445], [-6.076, 5.143, 1.445], [-3.038, 5.143, 1.445], [-9.115, 3.233, 1.775], [-6.076, 3.233, 1.775], [-3.038, 3.233, 1.775], [-9.115, 1.343, 2.462], [-6.076, 1.343, 2.462], [-3.038, 1.343, 2.462], [-7.596, 3.399, 3.178], [-4.557, 3.399, 3.178], [-1.519, 3.399, 3.178], [-7.596, 1.509, 3.866], [-4.557, 1.509, 3.866], [-1.519, 1.509, 3.866], [-9.115, 5.727, 4.196], [-6.076, 5.727, 4.196], [-3.038, 5.727, 4.196], [-7.596, 4.734, 4.484], [-4.557, 4.734, 4.484], [-1.519, 4.734, 4.484], [-9.116, 1.892, 5.038], [-6.078, 1.89, 5.041], [-3.038, 1.894, 5.056], [-7.587, 4.271, 6.28], [-4.552, 4.273, 6.293], [-1.523, 4.279, 6.294], [-9.116, 1.368, 6.763], [-6.074, 1.404, 6.785], [-3.055, 1.412, 6.804], [-4.564, 0.417, 7.116], [-7.591, 0.408, 7.11], [-1.534, 0.424, 7.13], [-9.094, 4.639, 7.397], [-3.05, 4.653, 7.415], [-6.077, 4.646, 7.421], [-6.065, 2.742, 8.119], [-9.094, 2.713, 8.107], [-3.052, 2.754, 8.19], [-1.528, 4.755, 8.872], [-7.601, 4.703, 8.886], [-4.637, 4.821, 8.906], [-1.482, 2.875, 9.371], [-7.585, 2.79, 9.425], [-4.607, 2.926, 9.513], [-1.461, 1.019, 9.757], [-4.541, 1.033, 9.768], [-7.519, 0.904, 9.756], [-10.588, 6.115, 10.149], [-3.01, 0.087, 10.197], [-7.5, 6.048, 10.197], [-9.216, 3.141, 10.747], [-6.17, 2.86, 10.79], [-3.348, 3.661, 10.86], [-6.203, 2.23, 12.343], [-7.036, 5.184, 12.354], [-9.387, 3.01, 12.38], [-10.274, 5.99, 12.411], [-3.542, 3.826, 12.476], [-2.883, 0.713, 12.466], [-8.062, 1.691, 13.84], [-2.13, 2.558, 13.871], [-5.58, 3.828, 13.898], [-4.866, 0.739, 13.893], [-8.857, 4.748, 13.911], [-2.944, 5.637, 13.953], [-6.18, 2.056, 15.471], [-6.939, 5.11, 15.49], [-9.415, 2.978, 15.491], [-2.862, 0.901, 15.484], [-3.596, 3.937, 15.482], [-10.187, 6.068, 15.514], [-8.826, 4.725, 17.071], [-2.991, 5.723, 17.062], [-4.8, 0.687, 17.061], [-8.06, 1.67, 17.068], [-2.224, 2.656, 17.056], [-5.546, 3.744, 17.062], [-9.437, 2.978, 18.656], [-3.611, 4.018, 18.642], [-6.912, 5.06, 18.638], [-10.199, 6.041, 18.65], [-2.856, 0.951, 18.638], [-6.152, 2.0, 18.649], [-8.816, 4.699, 20.236], [-3.009, 5.771, 20.232], [-4.774, 0.661, 20.224], [-8.063, 1.633, 20.235], [-2.25, 2.703, 20.23], [-5.532, 3.736, 20.223]]}, "structure_relaxed_in_r2scan": {"lattice_angstrom": [[-1.519, 6.128, 0.0], [-9.115, 0.0, 0.0], [1.137, 1.594, 37.145]], "species": ["P", "P", "P", "P", "P", "P", "Mo", "Mo", "Mo", "Mo", "Mo", "Mo", "P", "P", "P", "P", "P", "P", "O", "O", "O", "Ga", "Ga", "Ga", "O", "O", "O", "Ga", "Ga", "Ga", "O", "O", "O", "O", "O", "O", "Ga", "Ga", "Ga", "O", "O", "O", "Ga", "Ga", "Ga", "O", "O", "O", "O", "O", "O", "Ga", "Ga", "Ga", "O", "O", "O", "Ga", "Ga", "Ga", "O", "O", "O", "O", "O", "O", "Ga", "Ga", "Ga", "O", "O", "O", "Ga", "Ga", "Ga", "O", "O", "O", "O", "O", "O", "Ga", "Ga", "Ga", "O", "O", "O", "Ga", "Ga", "Ga", "O", "O", "O", "O", "O", "O", "Ga", "Ga", "Ga", "O", "O", "O", "Ga", "Ga", "Ga", "O", "O", "O", "O", "O", "O", "Ga", "Ga", "Ga", "O", "O", "O", "Ga", "Ga", "Ga", "O", "O", "O", "O", "O", "O", "Ga", "Ga", "Ga", "O", "O", "O", "Ga", "Ga", "Ga", "O", "O", "O", "P", "P", "P", "P", "P", "P", "Mo", "Mo", "Mo", "Mo", "Mo", "Mo", "P", "P", "P", "P", "P", "P", "Mo", "Mo", "Mo", "Mo", "Mo", "Mo", "P", "P", "P", "P", "P", "P", "Mo", "Mo", "Mo", "Mo", "Mo", "Mo"], "cartesian_positions_angstrom": [[-7.269, 0.41, -15.457], [-8.03, 3.451, -15.431], [-1.43, 1.332, -15.379], [-2.192, 4.364, -15.393], [-5.519, 5.545, -15.392], [-4.751, 2.502, -15.395], [0.006, -0.06, -13.848], [-7.464, 5.236, -13.841], [-3.417, 1.18, -13.822], [-6.682, 2.153, -13.82], [-4.141, 4.274, -13.8], [-0.738, 3.01, -13.798], [-7.334, 0.366, -12.366], [-4.802, 2.556, -12.358], [-1.454, 1.089, -12.395], [-7.979, 3.498, -12.339], [-2.128, 4.304, -12.34], [-5.66, 5.668, -12.34], [-1.486, 0.494, -10.812], [-7.503, 0.216, -10.728], [-5.945, 6.023, -10.725], [-1.612, 3.444, -10.222], [-4.617, 3.226, -10.159], [-7.645, 3.327, -10.1], [-9.217, 2.431, -9.712], [-3.046, 2.357, -9.708], [-6.156, 2.321, -9.604], [-2.997, 0.47, -9.5], [-9.124, 0.546, -9.469], [-6.056, 0.441, -9.434], [-4.504, 4.675, -8.898], [-1.523, 4.775, -8.858], [-7.598, 4.708, -8.805], [-4.54, 0.601, -8.127], [-7.618, 0.624, -8.098], [-1.531, 0.611, -8.11], [-3.036, 4.84, -7.444], [-9.13, 4.86, -7.408], [-6.069, 4.841, -7.412], [-9.112, 2.959, -7.053], [-3.034, 2.948, -7.055], [-6.062, 2.955, -7.024], [-4.546, 1.945, -6.798], [-1.515, 1.955, -6.8], [-7.591, 1.965, -6.787], [-1.53, 5.21, -6.262], [-7.594, 5.225, -6.26], [-4.553, 5.209, -6.274], [-7.596, 1.484, -5.02], [-4.554, 1.477, -5.024], [-1.518, 1.485, -5.025], [-1.519, 4.751, -4.484], [-7.596, 4.751, -4.484], [-4.557, 4.751, -4.484], [-9.115, 3.757, -4.196], [-6.076, 3.757, -4.196], [-3.038, 3.757, -4.196], [-9.115, 1.848, -3.866], [-6.076, 1.848, -3.866], [-3.038, 1.848, -3.866], [-1.519, 6.085, -3.178], [-7.596, 6.085, -3.178], [-4.557, 6.085, -3.178], [-7.596, 2.013, -2.462], [-4.557, 2.013, -2.462], [-1.519, 2.013, -2.462], [-7.596, 0.123, -1.775], [-4.557, 0.123, -1.775], [-1.519, 0.123, -1.775], [-9.115, 4.341, -1.445], [-6.076, 4.341, -1.445], [-3.038, 4.341, -1.445], [-7.596, 3.348, -1.156], [-4.557, 3.348, -1.156], [-1.519, 3.348, -1.156], [-9.115, 0.476, -0.616], [-6.076, 0.476, -0.616], [-3.038, 0.476, -0.616], [-7.596, 2.88, 0.616], [-4.557, 2.88, 0.616], [-1.519, 2.88, 0.616], [-9.115, 0.008, 1.156], [-6.076, 0.008, 1.156], [-3.038, 0.008, 1.156], [-9.115, 5.143, 1.445], [-6.076, 5.143, 1.445], [-3.038, 5.143, 1.445], [-9.115, 3.233, 1.775], [-6.076, 3.233, 1.775], [-3.038, 3.233, 1.775], [-9.115, 1.343, 2.462], [-6.076, 1.343, 2.462], [-3.038, 1.343, 2.462], [-7.596, 3.399, 3.178], [-4.557, 3.399, 3.178], [-1.519, 3.399, 3.178], [-7.596, 1.509, 3.866], [-4.557, 1.509, 3.866], [-1.519, 1.509, 3.866], [-9.115, 5.727, 4.196], [-6.076, 5.727, 4.196], [-3.038, 5.727, 4.196], [-7.596, 4.734, 4.484], [-4.557, 4.734, 4.484], [-1.519, 4.734, 4.484], [-9.118, 1.871, 5.02], [-6.08, 1.873, 5.02], [-3.041, 1.874, 5.032], [-7.599, 4.27, 6.26], [-4.562, 4.273, 6.273], [-1.532, 4.272, 6.27], [-9.129, 1.383, 6.783], [-6.088, 1.401, 6.793], [-3.061, 1.416, 6.812], [-4.572, 0.406, 7.048], [-7.606, 0.397, 7.045], [-1.544, 0.412, 7.067], [-9.11, 4.629, 7.415], [-3.059, 4.648, 7.43], [-6.088, 4.641, 7.436], [-6.082, 2.743, 8.097], [-9.12, 2.721, 8.1], [-3.062, 2.756, 8.156], [-1.538, 4.767, 8.832], [-7.606, 4.71, 8.845], [-4.635, 4.815, 8.883], [-1.537, 2.896, 9.439], [-7.61, 2.789, 9.439], [-4.618, 2.911, 9.514], [-1.472, 1.025, 9.713], [-4.55, 1.023, 9.702], [-7.522, 0.902, 9.697], [-10.595, 6.132, 10.147], [-3.021, 0.099, 10.209], [-7.508, 6.054, 10.194], [-9.201, 3.144, 10.723], [-6.172, 2.85, 10.766], [-3.272, 3.566, 10.8], [-6.179, 2.236, 12.334], [-7.033, 5.196, 12.336], [-9.359, 3.008, 12.366], [-10.251, 5.982, 12.395], [-3.485, 3.81, 12.435], [-2.877, 0.688, 12.468], [-8.033, 1.686, 13.807], [-2.106, 2.544, 13.84], [-5.544, 3.858, 13.854], [-4.867, 0.769, 13.847], [-8.84, 4.749, 13.877], [-2.92, 5.622, 13.911], [-6.158, 2.079, 15.432], [-6.919, 5.118, 15.444], [-9.39, 2.973, 15.454], [-2.861, 0.877, 15.423], [-3.573, 3.917, 15.432], [-10.174, 6.059, 15.492], [-8.796, 4.722, 17.02], [-2.991, 5.722, 17.014], [-4.778, 0.69, 17.013], [-8.028, 1.672, 17.016], [-2.214, 2.649, 17.006], [-5.51, 3.749, 17.012], [-9.431, 2.964, 18.592], [-3.594, 4.005, 18.592], [-6.897, 5.052, 18.593], [-10.194, 6.03, 18.583], [-2.852, 0.942, 18.593], [-6.138, 1.995, 18.603], [-8.804, 4.695, 20.173], [-2.989, 5.773, 20.175], [-4.753, 0.663, 20.162], [-8.048, 1.63, 20.169], [-2.229, 2.707, 20.173], [-5.505, 3.745, 20.164]]}}, {"contact_face": "(11-20)", "contact_strains_percent": [5.4, -0.9], "area_angstrom2": 74.5, "formula": "Ga64Mo30O96P32", "electron_barrier_eV": 0.83, "hole_barrier_eV": 3.36, "interface_energy_J_per_m2": 2.25, "rough_electron_barriers_at_the_semiconductors_upper_and_lower_faces_from_the_field_in_its_middle_eV": [0.53, 1.12], "k_mesh": [4, 2, 1], "largest_force_eV_per_angstrom": 0.152, "relaxation_settled": true, "thickest_mixed_layer_angstrom": 0.0, "contact_atoms": 62, "contact_atoms_over_3.6_angstrom_from_the_semiconductors": 40, "structure_from_the_learned_potential": {"lattice_angstrom": [[-1.519, 6.128, 0.0], [-12.153, 0.0, 0.0], [5.208, -1.139, 35.833]], "species": ["P", "P", "P", "P", "Mo", "Mo", "Mo", "Mo", "Mo", "Mo", "Mo", "Mo", "P", "P", "P", "P", "Mo", "Mo", "P", "P", "P", "P", "Mo", "O", "O", "O", "O", "Ga", "Ga", "Ga", "Ga", "O", "O", "O", "Ga", "O", "Ga", "Ga", "Ga", "O", "O", "O", "O", "O", "O", "O", "O", "Ga", "Ga", "Ga", "Ga", "O", "O", "O", "O", "Ga", "Ga", "Ga", "Ga", "O", "O", "O", "O", "O", "O", "O", "O", "Ga", "Ga", "Ga", "Ga", "O", "O", "O", "O", "Ga", "Ga", "Ga", "Ga", "O", "O", "O", "O", "O", "O", "O", "O", "Ga", "Ga", "Ga", "Ga", "O", "O", "O", "O", "Ga", "Ga", "Ga", "Ga", "O", "O", "O", "O", "O", "O", "O", "O", "Ga", "Ga", "Ga", "Ga", "O", "O", "O", "O", "Ga", "Ga", "Ga", "Ga", "O", "O", "O", "O", "O", "O", "O", "O", "Ga", "Ga", "Ga", "Ga", "O", "O", "O", "O", "Ga", "Ga", "Ga", "Ga", "O", "O", "O", "O", "O", "O", "O", "O", "Ga", "Ga", "Ga", "Ga", "O", "O", "O", "O", "Ga", "Ga", "Ga", "Ga", "O", "O", "O", "O", "O", "O", "O", "O", "Ga", "Ga", "Ga", "Ga", "O", "O", "O", "O", "Ga", "Ga", "Ga", "Ga", "O", "O", "O", "O", "Mo", "P", "P", "P", "Mo", "Mo", "P", "P", "P", "P", "P", "Mo", "Mo", "Mo", "Mo", "Mo", "Mo", "Mo", "Mo", "P", "P", "P", "P", "P", "P", "P", "P", "Mo", "Mo", "Mo", "Mo", "P", "P", "P", "P", "Mo", "Mo", "Mo", "Mo"], "cartesian_positions_angstrom": [[-6.229, 5.697, -15.559], [-5.462, 2.64, -15.552], [-11.182, 1.086, -15.519], [-11.918, 4.08, -15.51], [-7.71, 3.656, -15.632], [-6.955, 0.587, -15.606], [-1.282, 2.103, -15.531], [-2.019, 5.167, -15.509], [-11.248, 5.889, -14.023], [-4.11, 1.363, -14.012], [-4.856, 4.462, -13.977], [-10.543, 2.815, -13.917], [-8.298, 1.861, -14.004], [-9.006, 4.974, -13.925], [-1.825, 0.336, -13.857], [-2.561, 3.397, -13.832], [-7.419, 3.677, -12.702], [-6.912, 0.772, -12.458], [-11.046, 0.86, -12.376], [-11.784, 4.185, -12.334], [-5.261, 2.722, -12.327], [-6.256, 5.783, -12.301], [-2.004, 5.175, -12.304], [-10.663, 0.501, -10.798], [-4.448, 0.009, -10.726], [-2.908, 6.075, -10.736], [-7.573, 0.308, -10.712], [-1.621, 3.455, -10.297], [-10.766, 3.487, -10.242], [-7.619, 3.394, -10.205], [-4.598, 3.158, -10.094], [-12.265, 2.409, -9.912], [-3.001, 2.253, -9.869], [-9.235, 2.493, -9.852], [-2.926, 0.36, -9.553], [-6.144, 2.318, -9.53], [-9.125, 0.608, -9.464], [-12.183, 0.54, -9.432], [-6.098, 0.45, -9.336], [-10.681, 4.813, -8.924], [-4.526, 4.621, -8.903], [-1.489, 4.722, -8.824], [-7.624, 4.714, -8.811], [-10.653, 0.676, -8.144], [-4.517, 0.578, -8.127], [-1.526, 0.601, -8.121], [-7.654, 0.634, -8.069], [-12.175, 4.852, -7.448], [-3.015, 4.82, -7.417], [-9.134, 4.856, -7.403], [-6.067, 4.827, -7.397], [-3.043, 2.918, -7.132], [-12.16, 2.938, -7.145], [-9.118, 2.957, -7.119], [-6.058, 2.95, -7.0], [-4.547, 1.918, -6.787], [-1.521, 1.951, -6.801], [-10.64, 1.981, -6.786], [-7.598, 1.986, -6.763], [-1.518, 5.22, -6.267], [-10.661, 5.191, -6.286], [-7.599, 5.224, -6.268], [-4.539, 5.207, -6.284], [-10.633, 1.482, -5.038], [-7.604, 1.467, -5.023], [-4.551, 1.454, -5.027], [-1.518, 1.483, -5.041], [-1.519, 4.751, -4.484], [-10.634, 4.751, -4.484], [-7.596, 4.751, -4.484], [-4.557, 4.751, -4.484], [-12.153, 3.757, -4.196], [-9.115, 3.757, -4.196], [-6.076, 3.757, -4.196], [-3.038, 3.757, -4.196], [-12.153, 1.848, -3.866], [-9.115, 1.848, -3.866], [-6.076, 1.848, -3.866], [-3.038, 1.848, -3.866], [-1.519, 6.085, -3.178], [-10.634, 6.085, -3.178], [-7.596, 6.085, -3.178], [-4.557, 6.085, -3.178], [-10.634, 2.013, -2.462], [-7.596, 2.013, -2.462], [-4.557, 2.013, -2.462], [-1.519, 2.013, -2.462], [-10.634, 0.123, -1.775], [-7.596, 0.123, -1.775], [-4.557, 0.123, -1.775], [-1.519, 0.123, -1.775], [-12.153, 4.341, -1.445], [-9.115, 4.341, -1.445], [-6.076, 4.341, -1.445], [-3.038, 4.341, -1.445], [-10.634, 3.348, -1.156], [-7.596, 3.348, -1.156], [-4.557, 3.348, -1.156], [-1.519, 3.348, -1.156], [-12.153, 0.476, -0.616], [-9.115, 0.476, -0.616], [-6.076, 0.476, -0.616], [-3.038, 0.476, -0.616], [-10.634, 2.88, 0.616], [-7.596, 2.88, 0.616], [-4.557, 2.88, 0.616], [-1.519, 2.88, 0.616], [-12.153, 0.008, 1.156], [-9.115, 0.008, 1.156], [-6.076, 0.008, 1.156], [-3.038, 0.008, 1.156], [-12.153, 5.143, 1.445], [-9.115, 5.143, 1.445], [-6.076, 5.143, 1.445], [-3.038, 5.143, 1.445], [-12.153, 3.233, 1.775], [-9.115, 3.233, 1.775], [-6.076, 3.233, 1.775], [-3.038, 3.233, 1.775], [-12.153, 1.343, 2.462], [-9.115, 1.343, 2.462], [-6.076, 1.343, 2.462], [-3.038, 1.343, 2.462], [-10.634, 3.399, 3.178], [-7.596, 3.399, 3.178], [-4.557, 3.399, 3.178], [-1.519, 3.399, 3.178], [-10.634, 1.509, 3.866], [-7.596, 1.509, 3.866], [-4.557, 1.509, 3.866], [-1.519, 1.509, 3.866], [-12.153, 5.727, 4.196], [-9.115, 5.727, 4.196], [-6.076, 5.727, 4.196], [-3.038, 5.727, 4.196], [-10.634, 4.734, 4.484], [-7.596, 4.734, 4.484], [-4.557, 4.734, 4.484], [-1.519, 4.734, 4.484], [-12.146, 1.877, 5.032], [-9.122, 1.871, 5.04], [-6.082, 1.879, 5.033], [-3.033, 1.898, 5.036], [-10.618, 4.288, 6.285], [-7.609, 4.26, 6.264], [-4.559, 4.272, 6.272], [-1.515, 4.307, 6.288], [-12.148, 1.364, 6.769], [-9.101, 1.382, 6.785], [-6.08, 1.412, 6.796], [-3.053, 1.432, 6.797], [-4.56, 0.424, 7.069], [-1.534, 0.438, 7.11], [-7.589, 0.417, 7.141], [-10.624, 0.42, 7.189], [-12.139, 4.634, 7.418], [-6.103, 4.659, 7.403], [-3.056, 4.67, 7.416], [-9.084, 4.636, 7.446], [-12.13, 2.71, 8.078], [-6.094, 2.771, 8.08], [-3.036, 2.772, 8.142], [-9.102, 2.668, 8.158], [-4.577, 4.866, 8.813], [-7.644, 4.766, 8.85], [-10.601, 4.713, 8.858], [-1.527, 4.773, 8.879], [-1.51, 2.872, 9.399], [-10.618, 2.764, 9.401], [-4.648, 3.001, 9.477], [-7.53, 2.86, 9.513], [-4.586, 1.141, 9.722], [-1.514, 1.01, 9.825], [-7.449, 0.952, 9.938], [-10.58, 0.892, 10.034], [-10.474, 6.05, 10.132], [-3.111, 0.112, 10.121], [-1.611, 5.99, 10.327], [-7.436, 6.044, 10.332], [-12.159, 3.148, 10.612], [-6.116, 3.379, 10.676], [-9.09, 2.934, 10.772], [-3.174, 3.498, 10.764], [-6.03, 4.723, 12.273], [-9.476, 2.408, 12.29], [-3.741, 3.732, 12.287], [-10.311, 5.33, 12.36], [-10.912, 0.357, 12.419], [-11.705, 3.34, 12.447], [-3.166, 0.568, 12.482], [-7.427, 6.06, 13.789], [-6.663, 3.002, 13.825], [-13.093, 4.605, 13.859], [-12.354, 1.527, 13.876], [-2.478, 2.455, 13.909], [-8.208, 1.001, 13.947], [-3.185, 5.549, 13.912], [-8.947, 4.071, 13.976], [-6.144, 4.784, 15.477], [-5.37, 1.719, 15.497], [-11.032, 0.232, 15.508], [-11.794, 3.297, 15.528], [-3.876, 3.744, 15.439], [-3.124, 0.693, 15.462], [-9.547, 2.259, 15.513], [-10.311, 5.338, 15.522], [-6.714, 3.005, 17.085], [-7.474, 6.062, 17.085], [-13.168, 4.56, 17.092], [-12.404, 1.487, 17.095], [-8.962, 4.044, 17.106], [-8.207, 0.978, 17.115], [-3.274, 5.56, 17.051], [-2.51, 2.498, 17.055], [-9.559, 2.259, 18.724], [-10.314, 5.302, 18.724], [-3.875, 3.781, 18.642], [-3.111, 0.703, 18.64], [-11.813, 3.285, 18.697], [-11.05, 0.22, 18.703], [-6.133, 4.786, 18.692], [-5.359, 1.724, 18.681]]}, "structure_relaxed_in_r2scan": {"lattice_angstrom": [[-1.519, 6.128, 0.0], [-12.153, 0.0, 0.0], [5.253, -1.164, 35.807]], "species": ["P", "P", "P", "P", "Mo", "Mo", "Mo", "Mo", "Mo", "Mo", "Mo", "Mo", "P", "P", "P", "P", "Mo", "Mo", "P", "P", "P", "P", "Mo", "O", "O", "O", "O", "Ga", "Ga", "Ga", "Ga", "O", "O", "O", "Ga", "O", "Ga", "Ga", "Ga", "O", "O", "O", "O", "O", "O", "O", "O", "Ga", "Ga", "Ga", "Ga", "O", "O", "O", "O", "Ga", "Ga", "Ga", "Ga", "O", "O", "O", "O", "O", "O", "O", "O", "Ga", "Ga", "Ga", "Ga", "O", "O", "O", "O", "Ga", "Ga", "Ga", "Ga", "O", "O", "O", "O", "O", "O", "O", "O", "Ga", "Ga", "Ga", "Ga", "O", "O", "O", "O", "Ga", "Ga", "Ga", "Ga", "O", "O", "O", "O", "O", "O", "O", "O", "Ga", "Ga", "Ga", "Ga", "O", "O", "O", "O", "Ga", "Ga", "Ga", "Ga", "O", "O", "O", "O", "O", "O", "O", "O", "Ga", "Ga", "Ga", "Ga", "O", "O", "O", "O", "Ga", "Ga", "Ga", "Ga", "O", "O", "O", "O", "O", "O", "O", "O", "Ga", "Ga", "Ga", "Ga", "O", "O", "O", "O", "Ga", "Ga", "Ga", "Ga", "O", "O", "O", "O", "O", "O", "O", "O", "Ga", "Ga", "Ga", "Ga", "O", "O", "O", "O", "Ga", "Ga", "Ga", "Ga", "O", "O", "O", "O", "Mo", "P", "P", "P", "Mo", "Mo", "P", "P", "P", "P", "P", "Mo", "Mo", "Mo", "Mo", "Mo", "Mo", "Mo", "Mo", "P", "P", "P", "P", "P", "P", "P", "P", "Mo", "Mo", "Mo", "Mo", "P", "P", "P", "P", "Mo", "Mo", "Mo", "Mo"], "cartesian_positions_angstrom": [[-6.292, 5.711, -15.495], [-5.53, 2.654, -15.493], [-11.229, 1.099, -15.505], [-11.972, 4.112, -15.514], [-7.822, 3.665, -15.616], [-7.016, 0.588, -15.547], [-1.295, 2.13, -15.529], [-2.076, 5.182, -15.501], [-11.243, 5.905, -14.001], [-4.097, 1.422, -13.958], [-4.773, 4.516, -13.934], [-10.568, 2.843, -13.949], [-8.371, 1.872, -14.001], [-9.026, 4.948, -13.845], [-1.828, 0.388, -13.83], [-2.529, 3.41, -13.803], [-7.341, 3.608, -12.75], [-6.906, 0.882, -12.502], [-11.036, 0.882, -12.376], [-11.753, 4.221, -12.298], [-5.149, 2.812, -12.23], [-6.25, 5.798, -12.28], [-2.016, 5.193, -12.302], [-10.704, 0.485, -10.809], [-4.45, 0.013, -10.708], [-2.921, 6.107, -10.689], [-7.544, 0.306, -10.696], [-1.606, 3.463, -10.29], [-10.756, 3.467, -10.233], [-7.628, 3.377, -10.243], [-4.566, 3.188, -10.018], [-12.258, 2.424, -9.85], [-2.979, 2.27, -9.801], [-9.241, 2.473, -9.817], [-2.917, 0.386, -9.55], [-6.134, 2.339, -9.509], [-9.095, 0.593, -9.502], [-12.193, 0.555, -9.415], [-6.106, 0.459, -9.362], [-10.671, 4.808, -8.906], [-4.526, 4.654, -8.832], [-1.497, 4.732, -8.794], [-7.617, 4.712, -8.796], [-10.649, 0.672, -8.135], [-4.526, 0.587, -8.111], [-1.519, 0.612, -8.082], [-7.65, 0.638, -8.055], [-12.165, 4.868, -7.46], [-3.018, 4.84, -7.408], [-9.126, 4.867, -7.419], [-6.071, 4.84, -7.41], [-3.048, 2.94, -7.071], [-12.153, 2.957, -7.094], [-9.118, 2.972, -7.074], [-6.057, 2.965, -6.957], [-4.552, 1.923, -6.79], [-1.52, 1.973, -6.798], [-10.634, 1.98, -6.795], [-7.595, 1.994, -6.774], [-1.51, 5.225, -6.25], [-10.655, 5.195, -6.272], [-7.599, 5.23, -6.251], [-4.546, 5.222, -6.258], [-10.633, 1.495, -5.026], [-7.602, 1.486, -5.012], [-4.552, 1.47, -5.012], [-1.516, 1.5, -5.024], [-1.519, 4.751, -4.484], [-10.634, 4.751, -4.484], [-7.596, 4.751, -4.484], [-4.557, 4.751, -4.484], [-12.153, 3.757, -4.196], [-9.115, 3.757, -4.196], [-6.076, 3.757, -4.196], [-3.038, 3.757, -4.196], [-12.153, 1.848, -3.866], [-9.115, 1.848, -3.866], [-6.076, 1.848, -3.866], [-3.038, 1.848, -3.866], [-1.519, 6.085, -3.178], [-10.634, 6.085, -3.178], [-7.596, 6.085, -3.178], [-4.557, 6.085, -3.178], [-10.634, 2.013, -2.462], [-7.596, 2.013, -2.462], [-4.557, 2.013, -2.462], [-1.519, 2.013, -2.462], [-10.634, 0.123, -1.775], [-7.596, 0.123, -1.775], [-4.557, 0.123, -1.775], [-1.519, 0.123, -1.775], [-12.153, 4.341, -1.445], [-9.115, 4.341, -1.445], [-6.076, 4.341, -1.445], [-3.038, 4.341, -1.445], [-10.634, 3.348, -1.156], [-7.596, 3.348, -1.156], [-4.557, 3.348, -1.156], [-1.519, 3.348, -1.156], [-12.153, 0.476, -0.616], [-9.115, 0.476, -0.616], [-6.076, 0.476, -0.616], [-3.038, 0.476, -0.616], [-10.634, 2.88, 0.616], [-7.596, 2.88, 0.616], [-4.557, 2.88, 0.616], [-1.519, 2.88, 0.616], [-12.153, 0.008, 1.156], [-9.115, 0.008, 1.156], [-6.076, 0.008, 1.156], [-3.038, 0.008, 1.156], [-12.153, 5.143, 1.445], [-9.115, 5.143, 1.445], [-6.076, 5.143, 1.445], [-3.038, 5.143, 1.445], [-12.153, 3.233, 1.775], [-9.115, 3.233, 1.775], [-6.076, 3.233, 1.775], [-3.038, 3.233, 1.775], [-12.153, 1.343, 2.462], [-9.115, 1.343, 2.462], [-6.076, 1.343, 2.462], [-3.038, 1.343, 2.462], [-10.634, 3.399, 3.178], [-7.596, 3.399, 3.178], [-4.557, 3.399, 3.178], [-1.519, 3.399, 3.178], [-10.634, 1.509, 3.866], [-7.596, 1.509, 3.866], [-4.557, 1.509, 3.866], [-1.519, 1.509, 3.866], [-12.153, 5.727, 4.196], [-9.115, 5.727, 4.196], [-6.076, 5.727, 4.196], [-3.038, 5.727, 4.196], [-10.634, 4.734, 4.484], [-7.596, 4.734, 4.484], [-4.557, 4.734, 4.484], [-1.519, 4.734, 4.484], [-12.147, 1.861, 5.016], [-9.119, 1.857, 5.026], [-6.082, 1.86, 5.027], [-3.036, 1.883, 5.025], [-10.618, 4.281, 6.264], [-7.603, 4.261, 6.254], [-4.558, 4.269, 6.26], [-1.519, 4.298, 6.272], [-12.152, 1.35, 6.766], [-9.101, 1.364, 6.78], [-6.082, 1.402, 6.807], [-3.055, 1.428, 6.801], [-4.561, 0.416, 7.051], [-1.54, 0.421, 7.06], [-7.589, 0.395, 7.105], [-10.625, 0.398, 7.14], [-12.14, 4.615, 7.423], [-6.1, 4.65, 7.418], [-3.052, 4.661, 7.429], [-9.085, 4.611, 7.448], [-12.131, 2.699, 8.047], [-6.089, 2.764, 8.076], [-3.044, 2.764, 8.136], [-9.098, 2.654, 8.134], [-4.578, 4.86, 8.795], [-7.639, 4.758, 8.84], [-10.593, 4.693, 8.818], [-1.528, 4.778, 8.857], [-1.512, 2.89, 9.414], [-10.618, 2.719, 9.381], [-4.643, 2.974, 9.488], [-7.525, 2.86, 9.526], [-4.598, 1.11, 9.728], [-1.508, 1.021, 9.757], [-7.439, 0.955, 9.904], [-10.549, 0.85, 9.971], [-10.454, 6.03, 10.093], [-3.088, 0.121, 10.09], [-1.599, 6.021, 10.353], [-7.452, 6.027, 10.377], [-12.132, 3.118, 10.554], [-6.101, 3.386, 10.665], [-9.113, 2.917, 10.748], [-3.178, 3.492, 10.757], [-6.002, 4.713, 12.287], [-9.468, 2.424, 12.281], [-3.695, 3.733, 12.295], [-10.258, 5.335, 12.328], [-10.901, 0.332, 12.469], [-11.722, 3.368, 12.411], [-3.132, 0.563, 12.456], [-7.404, 6.058, 13.788], [-6.677, 3.022, 13.838], [-13.097, 4.586, 13.873], [-12.36, 1.498, 13.862], [-2.459, 2.436, 13.901], [-8.189, 1.021, 13.938], [-3.158, 5.538, 13.914], [-8.915, 4.08, 13.953], [-6.158, 4.773, 15.478], [-5.353, 1.718, 15.484], [-11.073, 0.212, 15.502], [-11.821, 3.279, 15.511], [-3.876, 3.723, 15.439], [-3.129, 0.688, 15.454], [-9.575, 2.237, 15.5], [-10.341, 5.334, 15.51], [-6.733, 2.981, 17.082], [-7.495, 6.05, 17.079], [-13.177, 4.547, 17.104], [-12.422, 1.475, 17.106], [-8.982, 4.026, 17.098], [-8.214, 0.967, 17.114], [-3.286, 5.543, 17.03], [-2.519, 2.485, 17.049], [-9.577, 2.237, 18.718], [-10.336, 5.295, 18.718], [-3.896, 3.768, 18.63], [-3.114, 0.684, 18.633], [-11.831, 3.272, 18.722], [-11.058, 0.213, 18.712], [-6.148, 4.772, 18.684], [-5.368, 1.709, 18.675]]}}], "notes_on_the_results": {"notes": ["at electron barriers under 0.31 eV the Fermi level is inside r²SCAN's own conduction band, whose electrons may hold the barrier up", "the search could add or remove atoms at the chemical potentials given, as if from a reservoir, and the interface energy includes what that gained; had the two crystals been their only source, with pure elements left over, the same cells would give 2.25 J/m², or less if those elements reacted in turn", "the valence edge is the highest level on the k-mesh, without spin–orbit coupling, so the gap and the hole barrier may be a little over this method's converged values"]}, "run_times": ["structure search with the learned potential PET-MAD, 5 runs (174 to 239 atoms): 718 to 1,054 s each on 16 vCPUs (AMD EPYC, Intel Xeon).", "r²SCAN relaxation, 3 runs (174 to 232 atoms): 202 to 590 s each on 16 vCPUs (Intel Xeon).", "r²SCAN single point (232 atoms): 1,320 s on 16 vCPUs (Intel Xeon).", "r²SCAN single point, 2 runs (174 to 222 atoms): 172 to 208 s each on 16 vCPUs (Intel Xeon)."]}